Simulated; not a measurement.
{"formula": "Cs2Tl3Pb", "space_group": "C2/c", "property": "electric field gradients and quadrupole couplings", "method": {"name": "r²SCAN", "program": "dft", "known_error": "In our tests on 74 crystals, 83 quadrupole couplings of various elements lay typically 10% from the measured ones, and within 25% four times in five, though small ones can be far off."}, "notes": ["The gradients are for atoms at rest. Vzz is the tensor's principal value of largest size. A coupling is the size of eQVzz/h, for the isotope's tabulated quadrupole moment Q (Stone, IAEA, INDC(NDS)-0833, 2021). A site's number counts its element's sites in the structure's order.", "Spin–orbit coupling is left out, which can move the gradients at and beside Tl and Pb. In our tests it moved some heavy elements' by next to nothing, and Bi's in Bi₂Se₃ by over half."], "caution": "The crystal's structure or ground state is in some doubt; see the notes after the results.", "values": {"sites": {"Cs": {"Vzz_1e21_V_per_m2": 6.26, "asymmetry": 0.24, "Vzz_axis": "along c", "isotope": "133Cs", "quadrupole_coupling_size_MHz": 0.519, "highest_NQR_line_MHz": 0.111}, "Tl1": {"Vzz_1e21_V_per_m2": null}, "Tl2": {"Vzz_1e21_V_per_m2": 10.9, "asymmetry": 0.6}, "Pb": {"Vzz_1e21_V_per_m2": -20.4, "asymmetry": 0.37}}}, "structure": {"cell": {"a": 15.506, "b": 8.398, "c": 8.442, "beta": 105.79}, "sites": [["Cs", "8f", 0.1597, 0.0016, 0.08], ["Tl", "4e", 0, 0.2996, 0.25], ["Tl", "8f", 0.1184, 0.5003, 0.0592], ["Pb", "4e", 0, 0.6937, 0.25]], "relaxed_in": "r²SCAN", "starting_structure": "a calculated one from the Alexandria database"}, "ground_state": {"method": "r²SCAN", "program": "dft", "energy_above_hull_meV_per_atom": 29, "magnetic_order": "none"}, "notes_on_the_results": {"notes": ["In 10²¹ V/m², Vzz comes out as −10.2 (asymmetry 0.36) at Tl1. That isn't given as a value, since it changes much with the k-points.", "At Tl2 and Pb, a coarser mesh of k-points may change the gradient by up to a quarter, or by 0.04 × 10²¹ V/m² where it is small.", "We haven't compared a gradient at Tl2 and Pb with measurement, so the known error doesn't cover it.", "The remaining notes are on the crystal's structure and ground state.", "Spin–orbit coupling takes the ground state's density of states at the Fermi level from 0.35 to 0.58 per eV per atom. So large a change may come from a sharp peak, and is then unreliable."]}, "run_times": {"this_property": ["r²SCAN single point with electric field gradients, 2 runs (12 atoms): 16 s (180 k-points) and 35 s (384 k-points) on 16 vCPUs (Intel Xeon)."]}}